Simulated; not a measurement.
{"material": "amorphous Al₇₈Si₂₂ oxynitride with 20% N", "family": "silicate glasses and oxynitrides", "design": {"base": "Al", "second": "Si", "second_percent": 22, "third": null, "third_percent": 0, "fourth": null, "fourth_percent": 0, "nitrogen": 20}, "nominal_atomic_percent": {"Al": 31.66, "N": 11.88, "O": 47.53, "Si": 8.93}, "method": "One cell of this glass, which learned potentials quenched from the melt and DFT then relaxed. One cell's values scatter about the glass's. Springs kept the hot anions from pairing. So fast a quench leaves more disorder than a real glass has, and the composition may really crystallise or unmix. VASP then calculated the cells in r²SCAN+rVV10 at one k-point, without spin. A cell counts as relaxed if no force is over 0.15 eV/Å. A learned potential proposes how the ions follow a strain or a field, and directions in which it slides are pinned. That can leave one cell's modulus a fifth too high. The moduli are Voigt's averages, an upper bound. Neighbours are counted within 1.32 times the cation's usual distance to its three nearest anions, and their means are over the cations. The mean bond length averages each kind of bond's median. The formation energy is from the elements' crystals and molecules, whose runs had their own cutoff and k-meshes, with no correction. The electrons' responses are plain r²SCAN's. The spectrum is of independent electrons on a finer mesh, with the empty bands raised by HSE06's shift. Tauc's line is fitted where α is 30,000 to 200,000 per cm, and no gap is given where it ends well below the cells' lowest transitions. The index is at 633 nm, from ε∞ in a finite field, with that spectrum's dispersion.", "check_against_measurements": {"summary": "Against measurements on dense films and bulk glasses of oxides and oxynitrides, this method's mean error, and its root-mean-square error in a change, were: density 1% low and 5% (45 cases); Young's modulus 18% low and 21% (29 cases); index 1% high and 3% (34 cases); dielectric constant κ 3% low and 37% (76 cases); Tauc gap 13% low and 23% (31 cases, and 1 with no value). Over amorphous materials of all sorts, they were 1% high and 2% for 50 bond lengths, and 1% high and 13% for 53 coordination numbers. No formation energy or thermal conductivity was compared.", "properties": {"density": {"bar": "met", "least_change_taken_as_resolved": "12%"}, "Young's modulus": {"bar": "missed, with an error in a change of 21% (23% among films), against a bar of 11% and 64% for predicting no change", "least_change_taken_as_resolved": "26%"}, "refractive index": {"bar": "missed, with an error in a change of 4.1% among films, against a bar of 3.5% and 19% for predicting no change", "least_change_taken_as_resolved": "7%"}, "dielectric constant κ": {"bar": "missed, with an error in a change of 37% (45% among films), against a bar of 15% and 90% for predicting no change", "least_change_taken_as_resolved": "57%"}, "Tauc gap": {"bar": "missed, with an error in a change of 23%, against a bar of 9% and 39% for predicting no change", "least_change_taken_as_resolved": "26%"}, "mean bond length": {"bar": "missed, with an error in a change of 2.7% among films, against a bar of 2% and 22% for predicting no change", "least_change_taken_as_resolved": "4%"}, "mean coordination number": {"bar": "missed, with an error in a change of 13% (15% among films), against a bar of 10% and 69% for predicting no change", "least_change_taken_as_resolved": "17%"}}}, "atoms_in_the_cell": {"Al": 32, "N": 12, "O": 48, "Si": 9}, "density_g_per_cm3": 3.057, "youngs_modulus_gpa": 166.429, "mean_coordination": 4.439, "mean_bond_length_angstrom": 1.806, "formation_energy_ev_per_atom": -2.708, "static_dielectric_constant": 9.283, "refractive_index": 1.74, "tauc_gap_ev": 5.017, "bulk_modulus_gpa": 138.763, "shear_modulus_gpa": 64.006, "electronic_dielectric_constant": 2.972, "hse06_gap_between_levels_at_gamma_ev": 4.412, "failures": [], "structure_from_the_learned_potential": {"cubic_cell_side_angstrom": 10.378, "positions_angstrom": {"Al": [[1.808, 10.322, 6.134], [4.489, 5.92, 5.707], [4.495, 6.999, 8.692], [4.761, 8.841, 4.305], [10.365, 5.257, 5.986], [3.606, 5.999, 2.707], [2.478, 3.316, 5.654], [9.635, 8.36, 2.728], [6.772, 9.63, 1.985], [10.111, 8.818, 9.836], [3.222, 2.128, 8.25], [6.073, 5.4, 10.319], [6.638, 1.692, 4.088], [7.534, 1.256, 7.016], [10.046, 3.306, 0.666], [8.801, 3.602, 7.923], [1.946, 7.379, 4.486], [4.593, 8.272, 0.85], [2.288, 1.305, 0.829], [1.566, 7.277, 7.598], [2.551, 9.611, 9.337], [7.334, 7.488, 9.88], [3.863, 3.756, 0.095], [1.611, 4.261, 2.451], [9.336, 5.847, 8.946], [7.905, 6.203, 5.974], [4.708, 0.795, 5.831], [6.62, 6.809, 2.515], [8.759, 1.149, 2.348], [1.741, 8.443, 1.667], [9.487, 1.522, 5.278], [4.582, 1.084, 2.379]], "N": [[7.04, 10.229, 8.048], [2.87, 9.062, 5.132], [3.141, 1.636, 6.429], [10.045, 3.961, 9.31], [6.003, 7.035, 0.793], [8.033, 8.014, 6.557], [5.867, 3.73, 0.625], [5.287, 9.206, 6.218], [9.155, 5.41, 4.639], [1.104, 3.941, 6.734], [8.93, 5.301, 7.243], [3.527, 7.058, 7.15]], "O": [[2.52, 3.648, 9.054], [8.551, 9.714, 2.265], [3.897, 2.064, 0.995], [8.449, 6.789, 2.442], [4.928, 0.371, 4.101], [2.152, 9.86, 0.729], [0.989, 5.949, 8.627], [2.392, 1.037, 9.346], [6.193, 8.356, 3.264], [6.194, 6.012, 5.789], [10.188, 4.641, 2.052], [1.053, 6.761, 5.956], [0.834, 1.072, 5.055], [7.279, 2.831, 8.474], [3.895, 8.4, 9.627], [9.339, 8.441, 4.417], [1.709, 3.084, 3.889], [7.619, 4.421, 2.579], [6.257, 1.689, 5.855], [4.556, 5.415, 9.432], [0.142, 1.009, 2.671], [6.723, 1.155, 10.289], [8.764, 2.297, 1.064], [6.166, 7.658, 8.417], [3.998, 7.025, 4.289], [2.893, 9.672, 7.566], [9.026, 7.574, 9.297], [3.27, 7.511, 1.746], [9.274, 10.356, 9.66], [6.732, 0.931, 2.491], [1.086, 8.291, 3.247], [2.716, 0.923, 2.816], [7.673, 5.647, 9.718], [4.936, 9.818, 1.59], [3.762, 4.415, 5.481], [0.311, 9.359, 6.567], [5.391, 5.438, 2.791], [0.094, 8.198, 1.062], [1.987, 5.754, 3.461], [5.474, 2.831, 3.282], [1.218, 8.483, 8.935], [8.507, 0.145, 5.784], [7.175, 9.145, 0.195], [3.138, 4.68, 1.509], [4.769, 2.59, 8.988], [8.418, 2.002, 3.983], [8.985, 2.303, 6.762], [1.311, 2.808, 1.161]], "Si": [[3.703, 8.656, 6.571], [8.963, 5.271, 3.018], [9.219, 9.015, 5.867], [6.232, 2.557, 9.717], [6.691, 8.76, 7.235], [7.658, 0.007, 9.609], [6.088, 3.98, 2.33], [1.141, 4.291, 8.397], [1.384, 1.486, 3.513]]}}, "structure_relaxed_by_dft": {"cubic_cell_side_angstrom": 10.369, "positions_angstrom": {"Al": [[1.809, 10.31, 6.125], [4.49, 5.913, 5.692], [4.491, 6.988, 8.683], [4.745, 8.843, 4.282], [10.363, 5.243, 5.982], [3.591, 5.988, 2.707], [2.476, 3.309, 5.644], [9.629, 8.362, 2.721], [6.765, 9.62, 1.984], [10.101, 8.815, 9.824], [3.221, 2.126, 8.235], [6.07, 5.389, 10.301], [6.629, 1.698, 4.092], [7.528, 1.271, 7.02], [10.037, 3.298, 0.666], [8.783, 3.607, 7.925], [1.949, 7.37, 4.482], [4.586, 8.267, 0.855], [2.294, 1.298, 0.826], [1.563, 7.276, 7.59], [2.555, 9.599, 9.325], [7.329, 7.476, 9.866], [3.851, 3.757, 0.087], [1.607, 4.254, 2.447], [9.339, 5.843, 8.946], [7.907, 6.198, 5.971], [4.705, 0.798, 5.831], [6.621, 6.792, 2.511], [8.736, 1.151, 2.349], [1.738, 8.432, 1.667], [9.481, 1.538, 5.278], [4.581, 1.086, 2.379]], "N": [[7.02, 10.227, 8.044], [2.879, 9.056, 5.122], [3.136, 1.636, 6.42], [10.038, 3.95, 9.301], [5.993, 7.022, 0.787], [8.035, 8.009, 6.559], [5.86, 3.723, 0.63], [5.293, 9.198, 6.202], [9.151, 5.394, 4.64], [1.112, 3.931, 6.726], [8.927, 5.3, 7.24], [3.527, 7.045, 7.134]], "O": [[2.516, 3.639, 9.052], [8.541, 9.709, 2.254], [3.9, 2.06, 0.99], [8.454, 6.792, 2.434], [4.923, 0.38, 4.099], [2.155, 9.847, 0.729], [0.988, 5.943, 8.618], [2.402, 1.031, 9.335], [6.182, 8.341, 3.256], [6.194, 6.014, 5.772], [10.178, 4.633, 2.045], [1.052, 6.755, 5.953], [0.835, 1.074, 5.055], [7.277, 2.812, 8.479], [3.899, 8.393, 9.616], [9.322, 8.445, 4.406], [1.706, 3.081, 3.883], [7.599, 4.449, 2.576], [6.251, 1.691, 5.854], [4.55, 5.401, 9.419], [0.128, 0.999, 2.675], [6.697, 1.142, 10.296], [8.743, 2.301, 1.066], [6.162, 7.647, 8.404], [3.981, 7.015, 4.282], [2.894, 9.654, 7.553], [9.02, 7.567, 9.289], [3.263, 7.496, 1.739], [9.264, 10.353, 9.645], [6.732, 0.933, 2.497], [1.084, 8.28, 3.247], [2.715, 0.923, 2.813], [7.675, 5.633, 9.72], [4.93, 9.808, 1.598], [3.76, 4.409, 5.461], [0.324, 9.343, 6.559], [5.369, 5.436, 2.784], [0.093, 8.196, 1.059], [1.973, 5.745, 3.458], [5.458, 2.83, 3.281], [1.217, 8.477, 8.928], [8.51, 0.154, 5.794], [7.168, 9.129, 0.197], [3.13, 4.672, 1.506], [4.763, 2.595, 8.978], [8.409, 2.015, 3.981], [8.974, 2.321, 6.756], [1.31, 2.796, 1.168]], "Si": [[3.712, 8.642, 6.558], [8.963, 5.274, 3.017], [9.214, 9.009, 5.863], [6.22, 2.55, 9.723], [6.69, 8.755, 7.223], [7.642, 0.006, 9.602], [6.074, 3.982, 2.331], [1.136, 4.28, 8.39], [1.378, 1.483, 3.505]]}}, "run_times": ["melt and quench on the learned potential PET-MAD-S 1.6 (with VASP's single points, to correct its pressure), 6 runs (101 atoms): 2,964 to 5,857 s each on 4 vCPUs (AMD EPYC, Intel Xeon).", "r²SCAN+rVV10 relaxation in VASP, 6 runs (101 atoms): 212 to 661 s each on 16 vCPUs (AMD EPYC, Intel Xeon).", "r²SCAN response to a field in VASP, 4 runs (101 atoms): 616 to 1,131 s each on 16 vCPUs (AMD EPYC).", "r²SCAN+rVV10 force constants in VASP, 4 runs (101 atoms): 408 to 669 s each on 16 vCPUs (AMD EPYC).", "r²SCAN+rVV10 elastic constants in VASP, 6 runs (101 atoms): 649 to 1,025 s each on 16 vCPUs (AMD EPYC, Intel Xeon).", "HSE06 levels in VASP, 4 runs (101 atoms): 93 to 116 s each on 16 vCPUs (AMD EPYC).", "r²SCAN optical spectrum in VASP, 4 runs (101 atoms): 269 to 437 s each on 16 vCPUs (AMD EPYC, Intel Xeon)."]}